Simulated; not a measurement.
{"formula": "Ba6Sb2PN", "space_group": "P2_1/c", "property": "spin–orbit splittings at the band edges", "method": {"name": "r²SCAN with spin–orbit coupling", "program": "dft", "known_error": "In our tests on 11 semiconductors with no atom heavier than tellurium, r²SCAN's split-off energies were typically 5% under the measured ones (in Carrier and Wei, arXiv:cond-mat/0403409), while its gaps are usually too narrow, and its spin splittings have had only one test against measurement (Sakano et al., arXiv:1205.3005)."}, "notes": ["The bands, and so the gap, were made self-consistent with spin–orbit coupling, with no atom moved.", "The crystal has an inversion, which with time reversal keeps every level twofold, so no band's spins are split.", "The remaining notes are on the crystal's structure and ground state.", "Without spin–orbit coupling, a narrow gap in r²SCAN+rVV10 of a compound of Sb, Te, Hg or Tl can be too wide as well as too narrow."], "structure": {"cell": {"a": 7.938, "b": 8.264, "c": 13.902, "beta": 124.57}, "sites": [["Ba", "4e", 0.1838, 0.0258, 0.265], ["Ba", "4e", 0.2566, 0.6872, 0.0422], ["Ba", "4e", 0.36, 0.2144, 0.0447], ["Sb", "4e", 0.2666, 0.0564, 0.7504], ["P", "2a", 0, 0, 0], ["N", "2d", 0.5, 0, 0.5]], "relaxed_in": "r²SCAN+rVV10", "starting_structure": "a calculated one from the Alexandria database"}, "values": {"r²SCAN_gap_without_the_coupling_eV": 0.93, "r²SCAN_gap_with_the_coupling_eV": 0.91, "valence_top_at": "Γ", "conduction_bottom_at": "Γ", "valence_spin_splitting_meV": 0, "valence_spin_splitting_coefficient_α_eV_Å": 0, "conduction_spin_splitting_meV": 0, "conduction_spin_splitting_coefficient_α_eV_Å": 0}, "ground_state": {"method": "r²SCAN+rVV10", "program": "dft", "energy_above_hull_meV_per_atom": 64, "magnetic_order": "none"}, "notes_on_the_results": {"notes": ["Without the coupling, neither edge is a threefold level that lies clear of the other bands, so no split-off energy is given."]}, "run_times": {"this_property": ["r²SCAN single point (20 atoms, 18 k-points): 18 s on 4 vCPUs (AMD EPYC).", "r²SCAN single point (20 atoms, 60 k-points): 16 s on 16 vCPUs (AMD EPYC).", "r²SCAN single point with band energies, 2 runs (20 atoms, 36 k-points): 13 s (bands at 5 k-points) and 34 s (bands at 84 k-points) on 16 vCPUs (AMD EPYC).", "r²SCAN+SOC single point with band energies (20 atoms, 24 k-points, with a search for the band edges over many further k-points): 49 s on 16 vCPUs (Intel Xeon).", "Together these used 31 vCPU-minutes."]}}